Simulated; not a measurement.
{"formula": "YScPt4Al2", "space_group": "P-6m2", "property": "plasma frequency and Fermi velocity", "method": {"name": "r²SCAN", "program": "The DFT code and BoltzTraP2 26.3.1", "known_error": "In our tests on 28 metals, its plasma frequencies missed the measured ones by 13% in the median and were mostly too high, most of all in the magnets Fe and FeSn, at 1.7 and 2.6 times the measured."}, "notes": ["BoltzTraP2 interpolated the bands from 312 irreducible k-points. The sums over the Fermi surface are at 300 K, without spin–orbit coupling. The plasma frequency is Drude's, unscreened. All electrons are taken to have one mean free path λ, which isn't calculated. Correlations that make electrons heavier are left out."], "structure": {"cell": {"a": 4.272, "c": 9.017}, "sites": [["Y", "1a", 0, 0, 0], ["Sc", "1d", "1/3", "2/3", 0.5], ["Pt", "2g", 0, 0, 0.3449], ["Pt", "2h", "1/3", "2/3", 0.1749], ["Al", "2i", "2/3", "1/3", 0.2583]], "relaxed_in": "r²SCAN", "starting_structure": "a calculated one from the Open Quantum Materials Database"}, "values": {"plasma_frequency_eV": 4.61, "rms_fermi_velocity_1e5_m_per_s": 5.52, "resistivity_times_mean_free_path_1e-16_ohm_m2": 14.0, "lowest_plasma_frequency_eV": 3.6, "highest_plasma_frequency_eV": 5.03, "resistivity_times_mean_free_path_along_best_axis_1e-16_ohm_m2": 12.0, "resistivity_times_mean_free_path_along_worst_axis_1e-16_ohm_m2": 21.1}, "ground_state": {"method": "r²SCAN", "program": "dft", "energy_above_hull_meV_per_atom": 23, "magnetic_order": "none"}, "notes_on_the_results": {"notes": ["The plasma frequency is 5.03 eV in the ab plane and 3.60 along c, with a root mean square of 4.61. On their own k-mesh, these sums have 0.47 states per eV and atom at the Fermi level.", "The resistivity times λ is 12.0 × 10⁻¹⁶ Ω m² in the ab plane and 21.1 along c, with a harmonic mean of 14.0."]}, "run_times": {"this_property": ["r²SCAN single point with band energies, 2 runs (8 atoms, 405 k-points): 10 s (bands at 48 k-points) and 16 s (bands at 135 k-points) on 4 vCPUs (AMD EPYC).", "r²SCAN single point with band energies, 3 runs (8 atoms, 405 k-points): from 11 s (bands at 312 k-points) to 19 s (bands at 320 k-points) on 16 vCPUs (AMD EPYC), summing to 45 s.", "BoltzTraP2, band interpolation and Boltzmann transport, 3 runs (8 atoms, 5 bands): from 6 s (48 irreducible k-points) to 7 s (312 irreducible k-points) on 4 vCPUs (AMD EPYC), summing to 19 s.", "Together these used 15 vCPU-minutes."]}}